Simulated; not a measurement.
{"material": "amorphous C₅₈H₄₂ at 2.461 g/cm³", "family": "covalent amorphous films", "design": {"base": "C", "second": "H", "second_percent": 42, "third": null, "third_percent": 0, "fourth": null, "fourth_percent": 0, "packing": 100}, "nominal_atomic_percent": {"C": 58.0, "H": 42.0}, "method": "One cell of this glass, which learned potentials quenched from the melt and DFT then relaxed. One cell's values scatter about the glass's. Springs hindered gas molecules from forming while it was hot, and where there is Si they also hinder any O from bonding to C or H. The density is an input. So fast a quench leaves far more dangling bonds than a real film has, and the composition may really crystallise or unmix. VASP then calculated the cells in r²SCAN+rVV10 at one k-point, without spin. A learned potential proposes how the ions follow a strain or a field, and directions in which it slides are pinned. That can leave one cell's modulus a fifth too high. The moduli are Voigt's averages, an upper bound. Neighbours are counted within 0.4 Å of the sum of their covalent radii but not across four-membered rings, and their means are over the atoms other than hydrogen. The mean bond length averages each kind of bond's median, and leaves out bonds to hydrogen. The formation energy is from the elements' crystals and molecules, with no correction. The electrons' responses are plain r²SCAN's. The spectrum is of independent electrons on a finer mesh, with the empty bands raised by HSE06's shift. The index is at 633 nm, from ε∞ in a finite field, with that spectrum's dispersion.", "check_against_measurements": {"summary": "Against measurements on deposited films, at their measured densities, this method's mean error, and its root-mean-square error in a change, were: Young's modulus 15% high and 31% (9 cases, and 4 with no value); index 31% high and 76% (10 cases, and 7 with no value); dielectric constant κ 4% low and 23% (13 cases, and 1 with no value). Over amorphous materials of all sorts, they were 1% high and 2% for 50 bond lengths, and 1% high and 13% for 53 coordination numbers. The index did no better than predicting no change. No formation energy or thermal conductivity was compared.", "properties": {"Young's modulus": {"bar": "missed, with an error in a change of 31%, against a bar of 22% and 143% for predicting no change", "least_change_taken_as_resolved": "37%"}, "dielectric constant κ": {"bar": "missed, with an error in a change of 23%, against a bar of 15% and 40% for predicting no change", "least_change_taken_as_resolved": "27%"}, "mean bond length": {"bar": "missed, with an error in a change of 2.7% among films, against a bar of 2% and 22% for predicting no change", "least_change_taken_as_resolved": "4%"}, "mean coordination number": {"bar": "missed, with an error in a change of 13% (15% among films), against a bar of 10% and 69% for predicting no change", "least_change_taken_as_resolved": "17%"}}, "failed": {"refractive index": "an error in a change of 76%, against a bar of 3.5% and 18% for predicting no change"}}, "atoms_in_the_cell": {"C": 83, "H": 60}, "density_g_per_cm3": 2.461, "youngs_modulus_gpa": 402.935, "mean_coordination": 3.735, "mean_bond_length_angstrom": 1.507, "formation_energy_ev_per_atom": 0.261, "pressure_gpa": 26.075, "bulk_modulus_gpa": 266.647, "shear_modulus_gpa": 161.413, "hse06_gap_between_levels_at_gamma_ev": 0.509, "failures": ["It gave no response to a field. Its gap in r²SCAN is under 0.25 eV, which is too narrow for a finite field."], "structure_from_the_learned_potential": {"cubic_cell_side_angstrom": 8.936, "positions_angstrom": {"C": [[0.136, 1.773, 3.937], [6.889, 5.383, 2.721], [7.225, 5.359, 1.337], [2.354, 8.438, 6.325], [8.154, 8.875, 5.402], [6.337, 4.905, 5.264], [8.517, 5.008, 1.183], [8.61, 4.06, 6.442], [5.184, 2.987, 4.053], [6.999, 5.478, 7.917], [8.526, 6.628, 6.357], [0.859, 5.638, 3.348], [0.124, 4.641, 2.533], [2.234, 3.754, 1.694], [1.446, 0.695, 1.207], [5.477, 5.417, 3.161], [0.88, 7.912, 2.775], [1.722, 8.631, 7.62], [5.242, 0.133, 8.276], [1.8, 8.45, 3.958], [1.385, 4.385, 8.579], [3.614, 0.452, 2.566], [3.645, 5.192, 8.911], [7.707, 6.805, 7.582], [4.555, 8.498, 7.282], [3.331, 2.825, 1.887], [7.346, 2.956, 8.197], [0.045, 7.799, 5.714], [8.728, 5.338, 5.64], [1.494, 3.744, 4.876], [0.094, 4.572, 8.858], [5.99, 2.031, 4.885], [0.889, 1.727, 6.302], [8.432, 1.038, 2.782], [8.722, 1.306, 5.325], [4.819, 5.772, 0.781], [0.96, 1.516, 0.021], [3.668, 8.842, 6.151], [7.819, 4.397, 3.39], [8.004, 4.281, 7.827], [3.32, 7.644, 0.916], [0.879, 2.883, 3.774], [3.328, 8.503, 3.751], [3.234, 1.857, 3.013], [3.332, 6.185, 4.71], [4.738, 7.271, 1.064], [0.023, 6.855, 3.389], [1.531, 7.793, 5.295], [8.564, 7.555, 8.672], [6.508, 7.358, 4.067], [2.02, 6.312, 5.319], [0.98, 3.286, 6.293], [6.838, 8.534, 1.242], [4.619, 7.042, 7.06], [2.951, 3.824, 4.437], [5.622, 0.554, 4.532], [3.957, 7.16, 4.014], [0.753, 0.897, 7.601], [6.242, 5.309, 0.291], [5.394, 1.564, 8.634], [0.951, 3.433, 2.372], [1.055, 5.242, 4.791], [3.732, 2.571, 4.226], [3.068, 2.841, 7.455], [5.98, 2.625, 7.666], [5.865, 1.886, 6.369], [2.417, 4.585, 0.621], [3.907, 4.853, 5.006], [5.319, 6.827, 3.692], [5.594, 2.789, 2.604], [4.206, 0.054, 4.875], [4.583, 5.032, 2.074], [5.243, 4.508, 4.368], [1.948, 3.825, 7.297], [7.644, 5.241, 4.616], [5.78, 8.073, 0.319], [8.225, 8.271, 0.839], [6.702, 8.496, 5.042], [2.894, 0.105, 1.276], [1.052, 7.432, 8.336], [7.541, 6.456, 3.611], [0.273, 0.0, 1.872], [4.64, 3.543, 1.777]], "H": [[5.355, 3.51, 7.663], [4.934, 3.45, 0.747], [1.511, 7.356, 2.113], [2.535, 0.051, 8.223], [6.301, 8.104, 5.971], [6.264, 5.323, 7.173], [6.433, 4.136, 6.001], [8.681, 0.487, 7.577], [6.696, 8.062, 2.207], [5.14, 6.464, 7.773], [6.993, 2.151, 4.525], [2.195, 1.73, 3.246], [1.514, 0.541, 4.118], [3.587, 5.325, 2.378], [3.625, 6.661, 6.936], [2.783, 6.874, 1.459], [0.061, 7.18, 4.406], [1.59, 2.379, 8.894], [2.809, 4.248, 3.443], [6.474, 1.011, 6.586], [5.031, 7.383, 2.1], [0.384, 2.779, 1.729], [6.022, 5.807, 5.75], [1.832, 1.434, 5.844], [5.531, 1.748, 2.343], [3.264, 2.224, 0.988], [3.617, 1.964, 5.111], [1.828, 5.852, 2.917], [7.998, 2.164, 7.872], [3.812, 3.026, 6.701], [7.895, 3.458, 5.908], [4.086, 4.524, 8.185], [7.922, 1.932, 5.682], [4.853, 1.529, 6.451], [2.421, 4.686, 6.844], [7.627, 0.478, 3.227], [4.025, 4.746, 6.087], [7.575, 3.369, 3.502], [1.527, 7.219, 0.328], [1.177, 6.536, 7.74], [7.317, 2.885, 0.349], [3.414, 0.691, 0.53], [6.962, 7.539, 7.291], [3.192, 5.937, 8.289], [6.753, 0.65, 1.458], [2.789, 1.807, 7.375], [2.108, 6.106, 6.381], [6.259, 7.325, 8.675], [5.992, 1.615, 0.585], [1.584, 1.496, 1.898], [7.966, 1.771, 2.129], [6.047, 4.247, 0.23], [4.653, 0.372, 2.286], [5.051, 6.898, 6.085], [6.593, 3.086, 2.362], [3.12, 7.478, 8.818], [5.71, 0.481, 3.465], [4.425, 1.883, 0.023], [3.531, 2.963, 8.406], [0.017, 1.9, 0.373]]}}, "structure_relaxed_by_dft": {"cubic_cell_side_angstrom": 8.936, "positions_angstrom": {"C": [[0.115, 1.785, 3.93], [6.894, 5.394, 2.721], [7.232, 5.375, 1.325], [2.349, 8.459, 6.33], [8.142, 8.873, 5.407], [6.345, 4.901, 5.259], [8.516, 5.03, 1.161], [8.61, 4.051, 6.433], [5.197, 2.993, 4.045], [6.995, 5.468, 7.911], [8.542, 6.617, 6.359], [0.861, 5.635, 3.332], [0.129, 4.644, 2.516], [2.236, 3.717, 1.657], [1.438, 0.709, 1.213], [5.472, 5.42, 3.148], [0.856, 7.928, 2.771], [1.709, 8.684, 7.615], [5.256, 0.121, 8.284], [1.787, 8.471, 3.96], [1.378, 4.414, 8.552], [3.614, 0.436, 2.572], [3.655, 5.174, 8.872], [7.7, 6.804, 7.578], [4.564, 8.484, 7.289], [3.343, 2.807, 1.886], [7.352, 2.961, 8.204], [0.034, 7.826, 5.727], [8.737, 5.33, 5.637], [1.49, 3.738, 4.863], [0.093, 4.597, 8.825], [5.999, 2.036, 4.884], [0.894, 1.738, 6.29], [8.406, 1.042, 2.773], [8.728, 1.311, 5.319], [4.817, 5.757, 0.763], [0.979, 1.543, 0.023], [3.678, 8.845, 6.159], [7.819, 4.39, 3.372], [8.001, 4.273, 7.814], [3.296, 7.629, 0.893], [0.879, 2.877, 3.749], [3.326, 8.497, 3.765], [3.248, 1.85, 3.021], [3.322, 6.188, 4.746], [4.715, 7.255, 1.055], [0.018, 6.851, 3.384], [1.507, 7.812, 5.292], [8.535, 7.584, 8.669], [6.485, 7.351, 4.108], [2.006, 6.331, 5.34], [0.984, 3.286, 6.276], [6.813, 8.49, 1.284], [4.631, 7.027, 7.066], [2.957, 3.813, 4.449], [5.625, 0.57, 4.526], [3.933, 7.137, 4.006], [0.748, 0.937, 7.598], [6.239, 5.302, 0.286], [5.436, 1.55, 8.651], [0.941, 3.421, 2.347], [1.057, 5.235, 4.779], [3.751, 2.562, 4.235], [3.083, 2.837, 7.439], [5.989, 2.621, 7.674], [5.875, 1.885, 6.376], [2.421, 4.548, 0.589], [3.912, 4.847, 5.023], [5.306, 6.819, 3.704], [5.594, 2.785, 2.595], [4.201, 0.087, 4.887], [4.577, 5.028, 2.058], [5.247, 4.517, 4.358], [1.957, 3.827, 7.28], [7.654, 5.228, 4.612], [5.771, 8.058, 0.332], [8.195, 8.32, 0.827], [6.674, 8.5, 5.062], [2.883, 0.094, 1.279], [1.034, 7.497, 8.363], [7.531, 6.446, 3.635], [0.251, 0.026, 1.867], [4.637, 3.539, 1.768]], "H": [[5.35, 3.497, 7.692], [4.927, 3.436, 0.739], [1.499, 7.381, 2.112], [2.529, 0.086, 8.22], [6.256, 8.157, 6.005], [6.26, 5.322, 7.164], [6.431, 4.127, 5.993], [8.672, 0.541, 7.59], [6.715, 7.924, 2.205], [5.151, 6.462, 7.792], [7.005, 2.152, 4.53], [2.208, 1.749, 3.256], [1.512, 0.569, 4.102], [3.579, 5.322, 2.36], [3.645, 6.625, 6.953], [2.749, 6.838, 1.402], [0.11, 7.146, 4.395], [1.661, 2.364, 8.893], [2.828, 4.225, 3.449], [6.491, 1.017, 6.588], [4.974, 7.36, 2.096], [0.346, 2.786, 1.709], [6.047, 5.81, 5.741], [1.842, 1.432, 5.839], [5.522, 1.745, 2.334], [3.289, 2.182, 1.006], [3.657, 1.951, 5.123], [1.833, 5.852, 2.905], [7.992, 2.151, 7.888], [3.841, 3.054, 6.705], [7.902, 3.441, 5.891], [4.104, 4.559, 8.103], [7.936, 1.918, 5.729], [4.868, 1.512, 6.455], [2.429, 4.681, 6.817], [7.612, 0.465, 3.224], [4.064, 4.738, 6.102], [7.584, 3.356, 3.466], [1.484, 7.406, 0.387], [1.243, 6.561, 7.869], [7.326, 2.914, 0.361], [3.413, 0.671, 0.529], [6.933, 7.506, 7.256], [3.173, 5.947, 8.308], [6.647, 0.571, 1.607], [2.812, 1.804, 7.305], [2.042, 6.134, 6.412], [6.264, 7.321, 8.689], [6.084, 1.57, 0.574], [1.587, 1.506, 1.903], [7.918, 1.769, 2.122], [6.057, 4.238, 0.246], [4.653, 0.333, 2.288], [5.071, 6.874, 6.094], [6.595, 3.073, 2.345], [3.121, 7.509, 8.779], [5.713, 0.487, 3.459], [4.486, 1.878, 0.09], [3.522, 2.926, 8.405], [0.05, 1.972, 0.366]]}}, "run_times": ["melt and quenches on learned NEPs in LAMMPS, and an anneal on PET-MAD-S 1.6, 6 runs (142 to 143 atoms): 6,024 to 6,306 s each on 4 vCPUs (Intel Xeon).", "r²SCAN+rVV10 relaxation in VASP, 6 runs (142 to 143 atoms): 471 to 1,743 s each on 16 vCPUs (AMD EPYC, Intel Xeon).", "a step, with no result, 4 runs: 52 to 268 s each on 16 vCPUs (Intel Xeon).", "r²SCAN+rVV10 elastic constants in VASP, 6 runs (142 to 143 atoms): 615 to 1,485 s each on 16 vCPUs (AMD EPYC, Intel Xeon).", "HSE06 levels in VASP, 4 runs (143 atoms): 356 to 544 s each on 16 vCPUs (AMD EPYC, Intel Xeon).", "r²SCAN optical spectrum in VASP, 4 runs (143 atoms): 432 to 1,218 s each on 16 vCPUs (AMD EPYC, Intel Xeon)."]}